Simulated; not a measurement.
{"property": "core-level binding energies and their shifts (XPS)", "surface": "amorphous InGaZnO₄ with 6.9 OH per nm²", "species": "What this step leaves on the surface.", "step": "Co-reactant's ligand exchange, on amorphous InGaZnO₄ with 6.9 OH per nm²: first ZrCp(NMe₂)₃ binds at O–H and loses NMe₂ as HNMe₂; and in this step H₂O replaces the grafted group's NMe₂ with OH, releasing HNMe₂", "equation": "O–Zr(C₅H₅)(NMe₂)₂* + H₂O → O–Zr(C₅H₅)(NMe₂)(OH)* + HNMe₂", "notation": "A star marks what is bound to the surface. The atoms before a grafted atom count the surface's hydrogens that its ligands have taken, and it may be bonded to more. Cp is cyclopentadienyl and NMe₂ is dimethylamido.", "molecules": ["ZrCp(NMe₂)₃, (cyclopentadienyl)tris(dimethylamido)zirconium", "H₂O, water", "HNMe₂, dimethylamine"], "structure_from": "r²SCAN+rVV10 in our DFT code relaxed it, after a search with a learned potential. In that functional the step's energy is -0.52 eV, where a negative one is downhill. That doesn't show that the step occurs, and the product may have lower forms.", "series": ["Core levels after a step on several surfaces: first ZrCp(NMe₂)₃ binds at X–H and loses NMe₂ as HNMe₂; and in this step H₂O replaces the grafted group's NMe₂ with OH, releasing HNMe₂, changing the surface", "Core levels after a step on amorphous InGaZnO₄ with 6.9 OH per nm²: first M(C₅H₅)(NMe₂)₃ binds at O–H and loses NMe₂ as HNMe₂; and in this step H₂O replaces the grafted group's NMe₂ with OH, releasing HNMe₂, changing the central atom M", "Core levels after a step on amorphous InGaZnO₄ with 6.9 OH per nm²: first a precursor of Zr binds at O–H and loses NMe₂ as HNMe₂; and in this step H₂O replaces the grafted group's NMe₂ with OH, releasing HNMe₂, changing the rest of the precursor"], "slab": "The slab was cut from a glass that the learned potential PET-MAD-S 1.6 quenched from the melt, and that r²SCAN+rVV10 relaxed to zero stress. Its lower part is held, and carries three split water molecules. That potential placed the water, and annealed the slab, and r²SCAN+rVV10 then chose among several forms. Here its cell has 56 O, 12 Zn, 12 In, 12 Ga, 25 H, Zr, 7 C and N in all, on 1.16 nm², which makes 0.86 of the added species per nm². This is one patch of 1.2 nm² of one glass, whose sites differ from each other and from other patches'. The clean face is metastable, as a rearranged form of a slab of 105 atoms lies about 0.4 eV lower in r²SCAN+rVV10.", "definition": "A binding energy is the energy that takes one electron out of that atom's core shell, with the other electrons relaxed and the nuclei held, as in the main line of an X-ray photoelectron spectrum (XPS). It counts from the clean face's vacuum level, with the substrate's own lines held where they are on the clean face, as spectra are aligned in practice. A measured spectrum counts from the sample's Fermi level, and so lies several eV lower, so it's the distances between the lines here, the substrate's included, that compare with one. A shift is this line less the other, so that a positive one is a higher binding energy. Its initial-state part is the change in the depth of the shell's Kohn–Sham level without a hole, and its final-state part is the rest, which is negative where the hole is better screened. Satellites, multiplets and vibrations are left out.", "method": "Plane-wave PAW DFT in VASP 6.6.1, in r²SCAN, HSE06 and PBEsol, all on that one structure, with a cutoff of 450 eV, real-space projectors, Gaussian smearing of 0.05 eV, the Γ point, and the Coulomb kernel cut off across the vacuum. The PAW files are O, Zn, In_d, Ga_d, H, Zr_sv, C and N_GW. Each energy is the difference of two self-consistent total energies, with and without the hole (ΔSCF). The hole is spherical and has no spin, and the rest of the core is frozen. The runs have no spin. The electron leaves the slab. Our own classical correction turns the thin slab, with a hole in every cell, into a thick solid with one hole. It treats the hole as a charge in a layered dielectric (after Komsa and Pasquarello, Phys. Rev. Lett. 110, 095505, 2013), whose permittivity is the slab's own answer to a field in r²SCAN. With a hole the bands' fillings are held, with few or no empty bands, so VASP's warnings of too few bands and of their order are expected. The energy is minimised until a step gains under 3 meV, or for at most 16 steps (twice, if those still gain over 30), in PBEsol from the ground state's orbitals, and then in each other functional from the last one's. That aims at the state which grows out of the ground state, though where the hole pulls an empty level down, electrons can drift into it. Charges are Bader's, from critic2, and count the hole's own. They're only a rough guide to a shift, since a hole makes its atom's basin swell, and the border between two atoms of one element moves easily. So a species' gain of Bader electrons overstates what the hole draws from the slab, most of all where its atom is bonded to the surface. A bond here is a distance within about 0.4 Å of the sum of two covalent radii.", "scale": "The calculation gives only differences, so each functional is made to match one measured line of each element, which no shift depends on: Zr 3d5/2 at 178.8 eV from the Fermi level in zirconium (as given by the X-Ray Data Booklet), with HSE06 made to match r²SCAN on ZrCl4 gas instead; N 1s at 405.52 eV in NH3 gas (as given by Jana and Herbert, 2023); O 1s at 539.9 eV in H2O gas (as given by Ozaki et al., 2016); C 1s at 290.84 eV in CH4 gas (as given by Wang and Chong, 2025); Ga 2p3/2 at 1116.4 eV from the Fermi level in gallium (as given by the X-Ray Data Booklet), with HSE06 made to match r²SCAN on GaMe3 gas instead; In 3d5/2 at 443.9 eV from the Fermi level in indium (as given by the X-Ray Data Booklet), with HSE06 made to match r²SCAN on InMe3 gas instead; Zn 2p3/2 at 1021.8 eV from the Fermi level in zinc (as given by the X-Ray Data Booklet), with HSE06 made to match r²SCAN on ZnMe2 gas instead. ", "known_errors": "Our lab check was on OH, water and small molecules on oxides, half of them on TiO₂. r²SCAN missed 14 measured shifts between two lines of one element in one sample by 0.30 eV on average, or 11% of their mean size (HSE06 by 0.31 eV and PBEsol by 0.29 eV), and by 1.1 at most, and had the right sign in 14 of the 14 of 0.2 eV or more. It missed 4 distances between lines of unlike elements by 0.34 eV on average, or 0.16% (HSE06 by 0.26 eV and PBEsol by 0.53 eV), and by 0.5 at most. That met our own marks. It had no case like this one, with such a species on this sort of substrate, so these values' errors may be larger. A transition metal's own line in a compound is less sure: r²SCAN missed 6 measured shifts of Ti, Cr, Fe and Co between gases by 0.45 eV on average, or 18% (HSE06 by 0.30 eV). The scale of Zr, Ga, In and Zn is set in a metallic crystal, and carries over to other materials less well. On such scales r²SCAN's binding energies of gases were off from measurements by -0.1 to +0.1 eV for Sn, -1.2 to -0.3 eV for Ti, -1.1 to -0.3 eV for Cr, +0.3 to +0.4 eV for Fe and +0.2 to +0.9 eV for Co (at most 0.3%), and no other element was tested. A distance between such a line and another element's has that error too, and shifts between like compounds should be surer. On the molecules by which we chose the PAW files, r²SCAN's shifts differed on average from those of all-electron PySCF, whose whole core relaxes, by 0.05 eV for Zr (2%; 4 molecules; 0.05 eV in the final-state part alone), 0.04 eV for N (1%; 8 molecules; 0.02 eV in the final-state part alone), 0.03 eV for O (2%; 8 molecules; 0.05 eV in the final-state part alone), 0.05 eV for C (1%; 10 molecules; 0.03 eV in the final-state part alone), 0.04 eV for Ga (2%; 4 molecules; 0.29 eV in the final-state part alone), 0.04 eV for In (2%; 3 molecules; 0.08 eV in the final-state part alone) and 0.14 eV for Zn (6%; 3 molecules; 0.29 eV in the final-state part alone). In tests on a few insulators and semiconductors, a line moved by 0.03 eV on average and 0.16 at most with the holes twice as far apart, at the same coverage (21 holes, in PBEsol); by 0.03 eV on average and 0.10 at most with a thicker slab (9 holes, in PBEsol); by 0.01 eV on average and 0.08 at most with a finer k-mesh (15 holes, in PBEsol); by 0.03 eV on average and 0.13 at most with a cutoff of 600 eV and exact projectors (9 holes, in r²SCAN). Between our thin slabs of one compound, the distance of the substrate's own lines from each other varies by up to about 0.4 eV (0.7 in SrTiO₃). No shift of a surface species from a free molecule was checked against measurements, and such a one also has the error of the face's vacuum level. The lines are for this coverage, and include the field of the species in the other cells. In three PBEsol tests outside metals, a quarter of the coverage moved a line by 0.14 to 0.37 eV, or 14 to 27% of the species' change to the vacuum level. A line also depends on its structure: bonds 0.02 Å shorter moved one molecule's Hf 4f by 0.22 eV.", "substrate": {"about": "Its own lines are of a hole on one atom near the clean slab's middle, which is only 5 Å under its outermost atoms, moved by their initial-state shifts to the mean of that element's atoms there.", "binding_energy_eV": {"In 3d5/2": {"r²SCAN": 448.97, "HSE06": 449.05, "PBEsol": 448.82}, "Ga 2p3/2": {"r²SCAN": 1121.72, "HSE06": 1121.84, "PBEsol": 1121.49}, "Zn 2p3/2": {"r²SCAN": 1025.85, "HSE06": 1025.97, "PBEsol": 1025.75}, "O 1s": {"r²SCAN": 534.55, "HSE06": 534.54, "PBEsol": 534.64}}, "standard_deviation_of_those_atoms'_levels_in_r²SCAN_eV": {"In": 0.35, "Ga": 0.36, "Zn": 0.21, "O": 0.43}, "electronic_permittivity_in_the_slab's_middle_in_r²SCAN": 4.0, "change_of_the_vacuum_level_from_the_clean_face's_in_r²SCAN_eV": 0.13}, "lines": [{"line": "Zr 3d5/2", "atom": "Zr1", "which_is": "Zr in C7H12NOZr, bonded to O, N and 5 C, and to 2 O of the surface", "atoms_like_it_with_itself": 1, "bond_lengths_ang": {"O": [1.98], "N": [2.4], "C": [2.56, 2.57, 2.58, 2.58, 2.59], "surface O": [2.08, 2.11]}, "height_over_the_clean_face's_outermost_heavy_atom_ang": 1.0, "binding_energy_eV": {"r²SCAN": 185.98, "HSE06": 185.97, "PBEsol": 185.66}, "shifts": [{"from": "free ZrCp(NMe2)3's Zr bonded to 3 N and 5 C", "eV": {"r²SCAN": 0.52, "HSE06": 0.58, "PBEsol": 0.47}, "initial-state_part_in_r²SCAN_eV": 1.17, "final-state_part_in_r²SCAN_eV": -0.65}], "in_r²SCAN": {"bader_charge_without_and_with_the_hole_e": [2.44, 2.36], "species'_gain_of_bader_electrons_with_the_hole": 0.38, "correction_for_the_hole's_images_already_included_eV": 3.1}}, {"line": "N 1s", "atom": "N2", "which_is": "N in C7H12NOZr, bonded to 2 C and Zr, and to Ga of the surface", "atoms_like_it_with_itself": 1, "bond_lengths_ang": {"C": [1.48, 1.48], "Zr": [2.4], "surface Ga": [1.96]}, "height_over_the_clean_face's_outermost_heavy_atom_ang": 0.8, "binding_energy_eV": {"r²SCAN": 403.35, "HSE06": 403.47, "PBEsol": 403.48}, "shifts": [{"from": "free ZrCp(NMe2)3's N bonded to 2 C and Zr (the mean of 3 such atoms, at 402.79 eV in r²SCAN, which lie from 402.59 to 402.92)", "eV": {"r²SCAN": 0.55, "HSE06": 0.66, "PBEsol": 0.49}, "initial-state_part_in_r²SCAN_eV": 1.37, "final-state_part_in_r²SCAN_eV": -0.82}], "in_r²SCAN": {"bader_charge_without_and_with_the_hole_e": [-1.27, -1.2], "species'_gain_of_bader_electrons_with_the_hole": 0.27, "correction_for_the_hole's_images_already_included_eV": 3.04}}, {"line": "O 1s", "atom": "O3", "which_is": "O in C7H12NOZr, bonded to H and Zr", "atoms_like_it_with_itself": 1, "bond_lengths_ang": {"H": [0.96], "Zr": [1.98]}, "height_over_the_clean_face's_outermost_heavy_atom_ang": 2.2, "binding_energy_eV": {"r²SCAN": 535.7, "HSE06": 535.69, "PBEsol": 535.71}, "shifts": [{"from": "the substrate's own line", "eV": {"r²SCAN": 1.15, "HSE06": 1.15, "PBEsol": 1.07}, "initial-state_part_in_r²SCAN_eV": -0.17, "final-state_part_in_r²SCAN_eV": 1.32}, {"from": "free H2O's O bonded to 2 H", "eV": {"r²SCAN": -4.2, "HSE06": -4.21, "PBEsol": -4.19}, "initial-state_part_in_r²SCAN_eV": -1.0, "final-state_part_in_r²SCAN_eV": -3.2}], "in_r²SCAN": {"bader_charge_without_and_with_the_hole_e": [-1.28, -0.79], "species'_gain_of_bader_electrons_with_the_hole": 0.19, "correction_for_the_hole's_images_already_included_eV": 3.15}}, {"line": "C 1s", "atom": "C4", "which_is": "C in C7H12NOZr, bonded to 3 H and N", "atoms_like_it_with_itself": 2, "bond_lengths_ang": {"H": [1.09, 1.09, 1.09], "N": [1.48]}, "height_over_the_clean_face's_outermost_heavy_atom_ang": 1.3, "binding_energy_eV": {"r²SCAN": 290.29, "HSE06": 290.36, "PBEsol": 290.21}, "shifts": [{"from": "free ZrCp(NMe2)3's C bonded to 3 H and N", "eV": {"r²SCAN": -0.52, "HSE06": -0.44, "PBEsol": -0.59}, "initial-state_part_in_r²SCAN_eV": 0.32, "final-state_part_in_r²SCAN_eV": -0.84}], "in_r²SCAN": {"bader_charge_without_and_with_the_hole_e": [0.32, -0.78], "species'_gain_of_bader_electrons_with_the_hole": 0.15, "range_of_the_like_atoms'_initial-state_shifts_from_this_one_eV": [0.0, 0.08], "correction_for_the_hole's_images_already_included_eV": 3.1}}, {"line": "C 1s", "atom": "C5", "which_is": "C in C7H12NOZr, bonded to H, 2 C and Zr", "atoms_like_it_with_itself": 5, "bond_lengths_ang": {"H": [1.08], "C": [1.41, 1.42], "Zr": [2.56]}, "height_over_the_clean_face's_outermost_heavy_atom_ang": 3.1, "binding_energy_eV": {"r²SCAN": 289.15, "HSE06": 289.28, "PBEsol": 289.19}, "shifts": [{"from": "free ZrCp(NMe2)3's C bonded to H, 2 C and Zr", "eV": {"r²SCAN": -0.68, "HSE06": -0.67, "PBEsol": -0.7}, "initial-state_part_in_r²SCAN_eV": 0.09, "final-state_part_in_r²SCAN_eV": -0.77}], "in_r²SCAN": {"bader_charge_without_and_with_the_hole_e": [-0.25, -1.29], "species'_gain_of_bader_electrons_with_the_hole": 0.19, "range_of_the_like_atoms'_initial-state_shifts_from_this_one_eV": [-0.03, 0.08], "correction_for_the_hole's_images_already_included_eV": 3.25}}, {"line": "O 1s", "atom": "O6", "which_is": "surface O bonded to Zn and Ga, and to Zr of the species", "atoms_like_it_with_itself": 1, "bond_lengths_ang": {"Zn": [1.89], "Ga": [1.94], "species Zr": [2.11]}, "height_over_the_clean_face's_outermost_heavy_atom_ang": -0.5, "binding_energy_eV": {"r²SCAN": 534.54, "HSE06": 534.52, "PBEsol": 534.71}, "shifts": [{"from": "the substrate's own line", "eV": {"r²SCAN": -0.01, "HSE06": -0.02, "PBEsol": 0.07}, "initial-state_part_in_r²SCAN_eV": -0.29, "final-state_part_in_r²SCAN_eV": 0.28}], "in_r²SCAN": {"bader_charge_without_and_with_the_hole_e": [-1.28, -0.8], "correction_for_the_hole's_images_already_included_eV": 2.92}}, {"line": "Ga 2p3/2", "atom": "Ga7", "which_is": "surface Ga bonded to 3 O, and to N of the species", "atoms_like_it_with_itself": 1, "bond_lengths_ang": {"O": [1.83, 1.85, 1.89], "species N": [1.96]}, "height_over_the_clean_face's_outermost_heavy_atom_ang": -1.1, "binding_energy_eV": {"r²SCAN": 1121.93, "HSE06": 1122.05, "PBEsol": 1121.7}, "shifts": [{"from": "the substrate's own line", "eV": {"r²SCAN": 0.21, "HSE06": 0.21, "PBEsol": 0.21}, "initial-state_part_in_r²SCAN_eV": 0.04, "final-state_part_in_r²SCAN_eV": 0.17}], "in_r²SCAN": {"bader_charge_without_and_with_the_hole_e": [1.83, 2.2], "correction_for_the_hole's_images_already_included_eV": 2.86}}, {"line": "O 1s", "atom": "O8", "which_is": "surface O bonded to Ga and In, and to Zr of the species", "atoms_like_it_with_itself": 1, "bond_lengths_ang": {"Ga": [1.92], "In": [2.07], "species Zr": [2.08]}, "height_over_the_clean_face's_outermost_heavy_atom_ang": -0.4, "binding_energy_eV": {"r²SCAN": 534.77, "HSE06": 534.79, "PBEsol": 534.89}, "shifts": [{"from": "the substrate's own line", "eV": {"r²SCAN": 0.23, "HSE06": 0.25, "PBEsol": 0.24}, "initial-state_part_in_r²SCAN_eV": 0.03, "final-state_part_in_r²SCAN_eV": 0.2}], "in_r²SCAN": {"bader_charge_without_and_with_the_hole_e": [-1.28, -0.79], "correction_for_the_hole's_images_already_included_eV": 2.91}}], "agreement_of_the_functionals": {"shifts_whose_sign_they_agree_on": 8, "shifts_whose_sign_they_disagree_on": 0, "other_shifts_within_0.1_eV_of_zero_in_one_or_more": 1, "their_mean_span": "0.08 eV, or 8% of the shifts' mean size"}, "clean_face's_top_atoms'_binding_energies_in_r²SCAN_eV": ["O bonded to H, Ga and In, 2.7 Å deep: 535.99", "O bonded to H, Ga and In, 0.3 Å deep: 537.20", "Ga bonded to 4 O, 2.0 Å deep: 1121.90", "Ga bonded to 4 O, 2.5 Å deep: 1122.23", "O bonded to H and Ga, 0.0 Å deep: 536.09", "O bonded to H and Ga, 0.4 Å deep: 536.46", "O bonded to H and 2 Zn, 1.8 Å deep: 536.45", "O bonded to H, In and Zn, 0.5 Å deep: 535.83", "Ga bonded to 5 O, 1.8 Å deep: 1122.26"], "structure": {"about": "In Å, with z along the outward normal. The atoms with lines are numbered, and the rest of the species and the slab's nearest atoms follow.", "cell_ang": [[10.829, 0.0, 0.0], [0.318, 10.751, 0.0], [0.0, 0.0, 26.0]], "atoms": ["Zr1 0.00 0.00 0.00", "N2 -2.21 0.90 -0.19", "O3 0.98 1.25 1.19", "C4 -3.45 0.29 0.34", "C5 -0.99 -1.09 2.10", "O6 0.24 1.47 -1.49", "Ga7 -2.44 1.04 -2.12", "O8 1.27 -0.88 -1.40", "C -0.27 -2.52 0.47", "C -1.41 -1.90 1.01", "C 0.41 -1.24 2.24", "C 0.86 -2.11 1.22", "H -0.27 -3.18 -0.39", "H -2.42 -2.04 0.67", "H -1.62 -0.48 2.73", "H 1.03 -0.72 2.94", "H 1.88 -2.39 1.03", "C -2.10 2.23 0.47", "H -3.36 0.07 1.40", "H -3.69 -0.63 -0.20", "H -4.30 0.97 0.20", "H -2.95 2.87 0.22", "H -2.06 2.10 1.56", "H -1.17 2.72 0.17", "H 1.32 2.00 0.69", "O -4.16 0.50 -2.47", "O -2.05 2.71 -2.80", "Zn -0.18 3.18 -2.21", "O -1.23 -0.22 -2.84", "Ga 0.72 0.21 -2.89", "In 2.00 -2.53 -2.41", "H 1.26 -4.70 -0.90", "H -1.37 -5.87 -0.47", "H -4.37 0.68 -3.40", "O -0.70 -5.88 -1.16", "O -4.48 4.21 -1.52", "O 1.48 -1.06 -4.10", "O -0.57 -3.06 -3.09", "O 1.77 1.49 -3.81", "O 1.96 -4.44 -1.51", "H 2.29 2.16 -3.31", "H 4.22 -1.08 -1.73", "Zn -1.05 -4.88 -2.81", "O 4.14 -1.88 -2.25", "H -4.59 5.13 -1.26", "Ga -1.89 -1.80 -3.51", "Ga -3.34 4.04 -2.92", "O -3.10 0.59 -5.31"]}, "run_times": ["the ground state of a slab in VASP, in PBEsol and then r²SCAN and then HSE06, with its answer to a field (126 atoms): 2,324 s on 16 vCPUs (AMD EPYC).", "a core hole of a slab in VASP, in PBEsol and then r²SCAN and then HSE06, 8 runs (126 atoms): 1,098 to 1,673 s each on 16 vCPUs (AMD EPYC, Intel Xeon)."]}